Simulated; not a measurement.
{"formula": "Sc3AuSi3", "space_group": "Pnma", "property": "Mössbauer parameters", "of": {"nucleus": "197Au"}, "method": {"name": "r²SCAN", "program": "dft", "known_error": "Those of linear gold(I) were 11 to 38% too small, and those of square-planar gold(III) up to 1.9 mm/s off, most of all where the measured one is near zero."}, "notes": ["Spin–orbit coupling is left out, which can move the gradients at and beside Au. In our tests it moved some heavy elements' by next to nothing, and Bi's in Bi₂Se₃ by over half.", "The line was fitted to shifts from −1.47 to +2.45 mm/s, so one outside that range may be further off."], "structure": {"cell": {"a": 11.773, "b": 4.043, "c": 10.397}, "sites": [["Sc", "4c", 0.0222, 0.25, 0.1264], ["Sc", "4c", 0.0983, 0.25, 0.4214], ["Sc", "4c", 0.3013, 0.25, 0.1605], ["Au", "4c", 0.1784, 0.25, 0.8856], ["Si", "4c", 0.04, 0.25, 0.6799], ["Si", "4c", 0.3276, 0.25, 0.5236], ["Si", "4c", 0.3483, 0.25, 0.7476]], "relaxed_in": "r²SCAN", "starting_structure": "a guess, made by putting other elements into another crystal's structure, and relaxing or resizing it with learned potentials"}, "values": {"sites": {"Au": {"isomer_shift_mm_per_s": null, "quadrupole_splitting_mm_per_s": 0.65, "Vzz_1e21_V_per_m2": 6.0, "asymmetry": 0.37, "Vzz_axis": "at 73° to its shortest bond (to Si)"}}}, "ground_state": {"method": "r²SCAN", "program": "dft", "energy_above_hull_meV_per_atom": 5, "magnetic_order": "none"}, "notes_on_the_results": {"notes": ["The parameters are for atoms at rest. Velocities are for the γ ray of 77.3 keV. The splitting has the sign of eQVzz, for the ground level's tabulated quadrupole moment Q of +547 mb (Stone, IAEA, INDC(NDS)-0833, 2021).", "At Au the isomer shift comes out as +3.14 mm/s.", "By Löwdin's projections in the DFT code, Au's d orbitals hold 9.52 electrons, and dxy + dx²−y² − (dxz + dyz)/2 − dz² is −0.02, with z along the axis of Vzz. These counts move charge from anions to cations, so they compare only between sites with like neighbours, and to about 0.03 electron. A positive imbalance makes Vzz more positive, but uneven p orbitals, which aren't counted, often outweigh it.", "The isomer shift is against a source in Pt, from the density at the nucleus by a straight line that is fitted to the measured shifts of 12 sites. It misses those by nearly a fifth of their range, so the shift isn't given as a value."]}, "run_times": {"this_property": ["r²SCAN single point with electric field gradients (28 atoms, 216 k-points): 2.1 min on 4 vCPUs (Intel Xeon).", "r²SCAN single point with electric field gradients on a coarser k-mesh as a check (28 atoms, 108 k-points): 2.7 min on 4 vCPUs (Intel Xeon).", "r²SCAN single point (28 atoms, 192 k-points): 20 s on 16 vCPUs (AMD EPYC).", "Together these used 24 vCPU-minutes."]}}